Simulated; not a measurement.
{"formula": "Mg3Te2Se", "space_group": "Cc", "property": "point defect", "of": {"defect": "F on Te's site", "site": ["Te", "4a", 0.3851, 0.0843, 0.1393]}, "method": {"name": "r²SCAN+rVV10 supercell at one k-point, searched from several starting structures in PBEsol, corrected for its size, and set against HSE06's band edges", "program": "VASP 6.6.1, with our DFT code for the band edges and the permittivity, and pydefect 0.10.1 for the correction"}, "notes": ["The remaining notes are on the crystal's structure and ground state.", "The gap in r²SCAN+rVV10 is typically 20 to 30% too narrow, by our tests.", "With spin–orbit coupling a gap in r²SCAN+rVV10 is usually too narrow, so it needn't be nearer the real one than the gap without."], "caution": "Some of these results are doubtful; see the notes after them.", "structure": {"cell": {"a": 7.672, "b": 13.301, "c": 7.658, "beta": 109.33}, "sites": [["Mg", "4a", 0, 0.0735, 0], ["Mg", "4a", 0.0055, 0.239, 0.5225], ["Mg", "4a", 0.0302, 0.416, 0.023], ["Te", "4a", 0.3851, 0.0843, 0.1393], ["Te", "4a", 0.3874, 0.254, 0.6392], ["Se", "4a", 0.3868, 0.4202, 0.1406]], "relaxed_in": "r²SCAN+rVV10", "starting_structure": "a calculated one from the Alexandria database"}, "values": {"host_band_gap_eV": 3.2, "stable_charges": [1, 0, -1], "transition_levels": [{"charges": "+1/0", "above_valence_band_eV": 2.39, "below_conduction_band_eV": 0.82}, {"charges": "0/-1", "above_valence_band_eV": 2.46, "below_conduction_band_eV": 0.74}], "formation_energy_with_fermi_level_at_valence_band_top_eV": {"+1": -0.28, "0": 2.11, "-1": 4.57, "-2": 8.37}, "formation_energy_with_fermi_level_in_mid_gap_eV": 1.32, "growth_for_these_energies": {"favours_the_defect": "most", "chemical_potentials_from_elements_at_0_K_eV": {"F": -5.81, "Te": -2.06}, "in_equilibrium_with": ["the phases into which the crystal would decompose, in its place", "elemental Mg", "solid MgTe from the Materials Project", "solid MgF₂ from the Materials Project"]}, "unpaired_electrons": {"+1": 0, "0": 1, "-1": 0}, "capture_of_a_carrier": {"charge_before": 0, "captures": "hole", "zero_phonon_line_eV": 2.39, "relaxation_energy_eV": 1.13, "mean_phonon_energy_meV": 22, "huang_rhys_factor": 52.5, "classical_barrier_to_nonradiative_capture_eV": 0.35, "emission_peak_if_radiative_eV": 1.25, "emission_width_at_300_K_eV": 0.59}}, "ground_state": {"method": "r²SCAN+rVV10", "program": "our DFT code", "energy_above_hull_meV_per_atom": 18, "magnetic_order": "none"}, "notes_on_the_results": {"notes": ["Charges from +1 to −3 were calculated, in a supercell of 48 atoms whose images lie 11.7 Å apart. There, at one mean-value k-point, away from Γ, VASP relaxed 21 defect structures with PBEsol, and then, with r²SCAN+rVV10, the best at each charge that the defect held. A relaxation stops, often at its first step in the second functional, once it is predicted to gain under 4 meV more in the first or 8 meV in the second, and that gain is counted. One that runs out of steps may have up to 50 meV left. The size correction (after Kumagai and Oba) uses a static permittivity of 7.1. Of two sites it is on the one that is lowest at a charge of +1, by 0.78 eV in PBEsol. Its other charges were started only there, and on another site its levels may differ.", "Aligned by the mean electrostatic potential, HSE06's valence-band top lies 0.29 eV below r²SCAN+rVV10's, and its conduction-band bottom 0.01 eV below r²SCAN+rVV10's, whose gap is 2.93 eV with the supercell's settings. These values leave out spin–orbit coupling, which narrows the ground state's gap by 0.19 eV. Unless it is said below, a deep level stays put while those edges move, so its depth changes by that edge's shift.", "At a charge of +1, it has 2 Mg at 1.92 Å, where Te had 4 Mg at 2.78 Å (of which 2 Mg are now 4.05 to 4.41 Å away), and lies 1.1 Å off the site, and 2 Mg atoms have moved 0.7 to 0.8 Å away from the defect's site. At a charge of 0, with one unpaired electron and 48% of the atoms' spin on two Mg and one Te, it has 2 Mg at 1.91 Å, where Te had 4 Mg at 2.78 Å (of which 2 Mg are now 3.47 to 3.71 Å away), and lies 1.3 Å off the site. At a charge of −1, it has 2 Mg at 1.90 Å, where Te had 4 Mg at 2.78 Å (of which 2 Mg are now 3.54 to 3.58 Å away), and lies 1.6 Å off the site.", "These energies put the crystal 18 meV per atom above its competing phases of other formulas, which is within the functional's error, so it is taken as level with them, which narrows the chemical potentials' range or fixes them.", "At a charge of 0 the defect can capture a hole from the valence-band top, which frees 2.39 eV. The atoms then move, by 8.1 amu^½ Å in mass-weighted distance, and give 1.13 eV to phonons, so the emission peaks at 1.25 eV. Of that relaxation, 0.14 eV is the correction for the cell's size, mostly for the ions' polarisation beyond it. The motion and its forces are only those within the cell. By the forces that set off that motion, the phonons' mean energy is 22 meV, and so the Huang–Rhys factor is 52. That makes the band 0.37 eV wide at half its height in the cold, and 0.59 eV at 300 K. The two states' parabolas cross 0.35 eV up, which is the classical barrier to capture without light. Any error in HSE06's gap passes into these energies. Stiff modes rule the phonons' mean energy, so the Huang–Rhys factor is a lower bound. In our tests in GaN, this method's emission peaks were 0.15 to 0.9 eV too low.", "With the Fermi level at the valence-band top, the formation energy is 12.72 eV at a charge of −3. By these runs that charge is never stable, and in a larger cell the defect may not keep it.", "F₂ is taken as no richer than at 1000 K and 1 bar, and all else is at 0 K. With the Fermi level less than 0.28 eV above the valence-band top its energy is below zero, so it would form until it had pushed the Fermi level back.", "The charge 0 is stable by only 0.04 eV, which is within this method's error, so it may not be stable at all. Only the nearest neighbours are listed, so longer bonds may be left out. HSE06 often makes so wide a gap too narrow, by a few tenths of an eV or, in the widest, by over 2 eV, so levels may lie further from one edge or both than is given, and one just inside the true gap may be missed. The edges' error also passes into the formation energies of charged states, and of those with a shallow or localised carrier."], "on_the_method": {"known_error": "Twenty donors' levels were 0.15 eV from measured ones on average, but the seven deeper than 0.1 eV were 0.4 off and the worst 1.4; formation energies were 0.5 eV off for Schottky and Frenkel pairs, nearly all in halides, and a like calculation of neutral oxygen vacancies was 0.8 eV off."}}, "run_times": {"this_property": ["Our DFT code, r²SCAN single point, 2 runs (12 atoms): 9 s (3×3×3 k-mesh) and 24 s (5×5×5 k-mesh) on 4 vCPUs (AMD EPYC).", "Our DFT code, r²SCAN single point with band energies (12 atoms, 3×3×3 k-mesh, bands at 72 k-points): 13 s on 16 vCPUs (AMD EPYC).", "Our DFT code, r²SCAN single point with band energies (12 atoms, 3×3×3 k-mesh, bands at 13 k-points): 17 s on 4 vCPUs (AMD EPYC).", "Our DFT code, HSE06 single point with band energies (12 atoms, 20 k-points, bands at 2 k-points): 1.7 min on 16 vCPUs (AMD EPYC).", "Our DFT code, r²SCAN single point with band energies (12 atoms, 4×4×4 k-mesh, bands at 4 k-points): 24 s on 4 vCPUs (AMD EPYC).", "Our DFT code, r²SCAN DFPT Γ-point phonons, permittivity and Born charges with their ground state (12 atoms, 3×3×3 k-mesh, further k-points of its own for the field's response): 80 s on 16 vCPUs (AMD EPYC).", "pydefect, finite-size charge corrections, 24 runs: 2 to 4 s each on 4 vCPUs (AMD EPYC), summing to 56 s.", "Its runs, timed or not, include those on the perfect crystal, and any on an element, but not those behind its hull of competing phases."]}}